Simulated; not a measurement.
{"formula": "K3YSi2O7", "space_group": "P6_3/mmc", "property": "spin–orbit splittings at the band edges", "method": {"name": "r²SCAN with spin–orbit coupling", "program": "dft", "known_error": "In our tests on 11 semiconductors with no atom heavier than tellurium, r²SCAN's split-off energies were typically 5% under the measured ones (in Carrier and Wei, arXiv:cond-mat/0403409), while its gaps are usually too narrow, and its spin splittings have had only one test against measurement (Sakano et al., arXiv:1205.3005)."}, "notes": ["The bands, and so the gap, were made self-consistent with spin–orbit coupling, with no atom moved.", "The crystal has an inversion, which with time reversal keeps every level twofold, so no band's spins are split.", "The remaining notes are on the crystal's structure and ground state.", "The gap in r²SCAN is typically 20 to 30% too narrow, by our tests."], "structure": {"cell": {"a": 5.775, "c": 14.102}, "sites": [["K", "2b", 0, 0, 0.25], ["K", "4f", "1/3", "2/3", 0.5882], ["Y", "2a", 0, 0, 0], ["Si", "4f", "1/3", "2/3", 0.133], ["O", "2c", "1/3", "2/3", 0.25], ["O", "12k", 0.1795, 0.359, 0.0965]], "relaxed_in": "r²SCAN", "starting_structure": "a calculated one from the Materials Cloud three-dimensional crystals database, as copied in the data set Massive Atomic Diversity"}, "values": {"r²SCAN_gap_without_the_coupling_eV": 4.17, "r²SCAN_gap_with_the_coupling_eV": 4.17, "valence_top_at": "Γ", "conduction_bottom_at": "Γ", "valence_spin_splitting_meV": 0, "valence_spin_splitting_coefficient_α_eV_Å": 0, "conduction_spin_splitting_meV": 0, "conduction_spin_splitting_coefficient_α_eV_Å": 0}, "ground_state": {"method": "r²SCAN", "program": "dft", "energy_above_hull_meV_per_atom": 0, "magnetic_order": "none"}, "notes_on_the_results": {"notes": ["Without the coupling, neither edge is a threefold level that lies clear of the other bands, so no split-off energy is given."]}, "run_times": {"this_property": ["r²SCAN+SOC single point with band energies (26 atoms, 32 k-points, with a search for the band edges over many further k-points): 15 s on 16 vCPUs (AMD EPYC)."]}}